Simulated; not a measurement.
{"formula": "BaMn2Sn2", "space_group": "I4/mmm", "property": "orbital make-up of the electronic states", "method": {"name": "r²SCAN, with Löwdin's projections of the states", "program": "our DFT code", "known_error": "In our tests on 61 crystals, our DFT code and VASP agreed within 0.05 eV on a centre and 1 point on a share nine times in ten, but another choice of orbitals often changes a share by 10 to 60% of itself, and typically moves a centre by 0.1 eV, or by 0.3 for an early metal's d and 0.7 for a metal's p."}, "notes": ["Our DFT code projects the states on free atoms' orbitals, made orthogonal by Löwdin's method, and our own script averages over energy, so counts and shares are approximate.", "A shell's centre is the mean energy of the middle 80% of its filled states, over all its element's atoms, and its marks are the means around their 10% and 90% points. Its count includes its share of the bonds, so a formally empty shell has one too.", "Energies are from the Fermi level, and states are counted down to −12 eV, or −17 for Ba 5p, Sn 5s and Sn 5p. A shell may have gaps between its marks, so its centre is a mean and needn't be a level. Weight in a distant band can pull a mark far out, and the centre too.", "Densities of states are of both spins, and are converged to about 5%, except beside narrow peaks and in dips. Those at the Fermi level are averaged over about 0.1 eV, so beside a steep edge they take in its tail.", "The rest of the states lies in shells that aren't named, such as most elements' outer s, or in no orbital, as between the atoms. Most metals' empty p shells aren't projected on, so their neighbours' counts and shares take in part of that weight.", "The empty d shell of Ba is projected on for the shares, and not for the counts.", "The d shell of Ba is wide enough to take in part of the neighbours' states, so its weight at the Fermi level can be too high.", "These states are calculated without spin–orbit coupling, which would split Ba 5p and Sn 5p.", "The remaining notes are on the crystal's structure and ground state.", "r²SCAN can give a metal moments that are too large, or that the real one lacks, and can choose the wrong order.", "r²SCAN's large moments on Mn made several metals' volumes over 5% too large in our tests."], "values": {"filled_shells": {"Ba 5p": {"electrons_per_atom": 6.0, "centre_eV": -13.87, "lower_mark_eV": -14.0, "upper_mark_eV": -13.5}, "Mn 3d": {"electrons_per_atom": 5.5, "centre_eV": -3.58, "lower_mark_eV": -4.2, "upper_mark_eV": -1.6}, "Sn 5s": {"electrons_per_atom": 1.6, "centre_eV": -7.65, "lower_mark_eV": -8.8, "upper_mark_eV": -4.0}, "Sn 5p": {"electrons_per_atom": 3.7, "centre_eV": -2.35, "lower_mark_eV": -5.0, "upper_mark_eV": -0.9}}, "states_at_the_fermi_level_per_eV_per_atom": 0.14, "mean_states_per_eV_per_atom_in_ranges_from_the_fermi_level": {"−1.5 to 0 eV": 0.51, "−0.3 to 0 eV": 0.17, "0 to 0.3 eV": 0.33, "0 to 1.5 eV": 0.79}, "shares_at_the_fermi_level_percent": {"Mn 3d": 42, "Sn 5p": 31, "Ba 5d": 17, "Sn 5s": 1, "the rest": 9}, "states_at_the_fermi_level_per_eV_per_atom_of_its_element": {"Ba 5d": 0.12, "Mn 3d": 0.15, "Sn 5s": 0.005, "Sn 5p": 0.11}}, "structure": {"cell": {"a": 4.752, "c": 11.771}, "sites": [["Ba", "2a", 0, 0, 0], ["Mn", "4d", 0, 0.5, 0.25], ["Sn", "4e", 0, 0, 0.3735]], "relaxed_in": "r²SCAN", "starting_structure": "a calculated one from the Materials Project"}, "ground_state": {"method": "r²SCAN", "program": "our DFT code", "energy_above_hull_meV_per_atom": 0, "magnetic_order": "antiferromagnetic"}, "notes_on_the_results": {"notes": ["Within 1.5 eV of the Fermi level the density of states, per eV and atom and averaged over about 0.1 eV, is highest (2.04) at the upper end of that range. Within 1.5 eV of the Fermi level it is lowest (0.13) at −0.05 eV."]}, "run_times": {"this_property": ["Our DFT code, r²SCAN single point with density of states, 2 runs (5 atoms, 8×8×8 k-mesh, 15×15×15 k-mesh for the density of states, spin-polarised): 39 to 41 s each on 16 vCPUs (AMD EPYC).", "Of these, the runs added for the analysis of the shells (methods run: r²SCAN) used 10 vCPU-minutes.", "Of these, the runs added for the analysis of the Fermi level (methods run: r²SCAN) used 11 vCPU-minutes.", "A calculation may also rest on runs that weren't added for it."]}}